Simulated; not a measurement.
{"series": "Responses to fields and strains: HfO2 with 2 Sn on cation sites, in a cell of 32 formula units, as a (111) film", "what_changes": "the strain", "about": "These values are gathered from the members' own records, and the series may have further members that aren't given here. A pair of members is compared in the methods that have both. The methods disagree on it if two put it in opposite orders, each by more than any stated margin, and it's otherwise too close to tell if one is within that margin. Signs are counted likewise. A percentage is null where the mean size is within the margin. Agreement between methods doesn't show that they're right.", "quantities": [{"quantity": "the polar phase's static permittivity normal to the film", "methods_and_checks": ["DFT, for one domain at 0 K, from structures that the learned potential PET-MAD proposed. Each functional has its own relaxations. Against measurements, the static permittivity of stress-free cells in r²SCAN+rVV10 had errors of −31 to +145% (8 values) in HfO2 and its alloys and −11 to +27% (6 values) in ZrO2 and its alloys."], "members": [{"member": "-2%", "r²SCAN+rVV10": 20.9, "r²SCAN": 21.6, "PBEsol": 22.3, "LDA": 21.1}, {"member": "0%", "r²SCAN+rVV10": 20.6, "r²SCAN": 21.3, "PBEsol": 21.9, "LDA": 20.8}, {"member": "2%", "r²SCAN+rVV10": 21.2, "r²SCAN": 22.2, "PBEsol": 22.6, "LDA": 21.3}], "agreement": {"margin": 0.2, "all methods": {"on_each_member's_sign": {"agree": 3, "disagree": 0}, "on_each_pair's_order": {"agree": 2, "disagree": 0, "too_close_to_tell": 1}}, "r²SCAN against r²SCAN+rVV10": {"on_each_member's_sign": {"agree": 3, "disagree": 0}, "on_each_pair's_order": {"agree": 3, "disagree": 0}, "mean_difference": 0.8, "mean_absolute_difference_as_percent_of_the_mean_size": 3.8, "mean_absolute_difference_in_changes_between_members_as_percent_of_their_mean_size": 50.0}, "PBEsol against r²SCAN+rVV10": {"on_each_member's_sign": {"agree": 3, "disagree": 0}, "on_each_pair's_order": {"agree": 3, "disagree": 0}, "mean_difference": 1.37, "mean_absolute_difference_as_percent_of_the_mean_size": 6.5, "mean_absolute_difference_in_changes_between_members_as_percent_of_their_mean_size": 16.7}, "LDA against r²SCAN+rVV10": {"on_each_member's_sign": {"agree": 3, "disagree": 0}, "on_each_pair's_order": {"agree": 2, "disagree": 0, "too_close_to_tell": 1}, "mean_difference": 0.167, "mean_absolute_difference_as_percent_of_the_mean_size": 0.8, "mean_absolute_difference_in_changes_between_members_as_percent_of_their_mean_size": 16.7}}}, {"quantity": "the polar phase's e33, in C/m²", "methods_and_checks": ["DFT, for one domain at 0 K, from structures that the learned potential PET-MAD proposed. Each functional has its own relaxations. Signs are for an axis along the polarisation, as counted from the fluorite structure. This quantity wasn't checked against measurements in HfO2 or ZrO2."], "members": [{"member": "-2%", "r²SCAN+rVV10": -1.82, "r²SCAN": -1.66, "PBEsol": -1.75, "LDA": -1.93}, {"member": "0%", "r²SCAN+rVV10": -1.63, "r²SCAN": -1.65, "PBEsol": -1.56, "LDA": -1.62}, {"member": "2%", "r²SCAN+rVV10": -1.96, "r²SCAN": -2.07, "PBEsol": -1.86, "LDA": -1.77}], "agreement": {"margin": 0.015, "all methods": {"on_each_member's_sign": {"agree": 3, "disagree": 0}, "on_each_pair's_order": {"agree": 1, "disagree": 1, "too_close_to_tell": 1}}, "r²SCAN against r²SCAN+rVV10": {"on_each_member's_sign": {"agree": 3, "disagree": 0}, "on_each_pair's_order": {"agree": 2, "disagree": 0, "too_close_to_tell": 1}, "mean_difference": 0.01, "mean_absolute_difference_as_percent_of_the_mean_size": 5.4, "mean_absolute_difference_in_changes_between_members_as_percent_of_their_mean_size": 81.8}, "PBEsol against r²SCAN+rVV10": {"on_each_member's_sign": {"agree": 3, "disagree": 0}, "on_each_pair's_order": {"agree": 3, "disagree": 0}, "mean_difference": 0.08, "mean_absolute_difference_as_percent_of_the_mean_size": 4.4, "mean_absolute_difference_in_changes_between_members_as_percent_of_their_mean_size": 9.1}, "LDA against r²SCAN+rVV10": {"on_each_member's_sign": {"agree": 3, "disagree": 0}, "on_each_pair's_order": {"agree": 2, "disagree": 1}, "mean_difference": 0.03, "mean_absolute_difference_as_percent_of_the_mean_size": 5.7, "mean_absolute_difference_in_changes_between_members_as_percent_of_their_mean_size": 90.9}}}, {"quantity": "the polar phase's d33 with its plane clamped, in pm/V", "methods_and_checks": ["DFT, for one domain at 0 K, from structures that the learned potential PET-MAD proposed. Each functional has its own relaxations. Signs are for an axis along the polarisation, as counted from the fluorite structure. This quantity wasn't checked against measurements in HfO2 or ZrO2."], "members": [{"member": "-2%", "r²SCAN+rVV10": -2.52, "r²SCAN": -2.8, "PBEsol": -2.57, "LDA": -2.21}, {"member": "0%", "r²SCAN+rVV10": -2.04, "r²SCAN": -2.5, "PBEsol": -2.0, "LDA": -1.58}, {"member": "2%", "r²SCAN+rVV10": -1.82, "r²SCAN": -2.45, "PBEsol": -1.62, "LDA": -0.94}], "agreement": {"margin": 0.05, "all methods": {"on_each_member's_sign": {"agree": 3, "disagree": 0}, "on_each_pair's_order": {"agree": 2, "disagree": 0, "too_close_to_tell": 1}}, "r²SCAN against r²SCAN+rVV10": {"on_each_member's_sign": {"agree": 3, "disagree": 0}, "on_each_pair's_order": {"agree": 2, "disagree": 0, "too_close_to_tell": 1}, "mean_difference": -0.457, "mean_absolute_difference_as_percent_of_the_mean_size": 21.5, "mean_absolute_difference_in_changes_between_members_as_percent_of_their_mean_size": 50.0}, "PBEsol against r²SCAN+rVV10": {"on_each_member's_sign": {"agree": 3, "disagree": 0}, "on_each_pair's_order": {"agree": 3, "disagree": 0}, "mean_difference": 0.0633, "mean_absolute_difference_as_percent_of_the_mean_size": 4.5, "mean_absolute_difference_in_changes_between_members_as_percent_of_their_mean_size": 35.7}, "LDA against r²SCAN+rVV10": {"on_each_member's_sign": {"agree": 3, "disagree": 0}, "on_each_pair's_order": {"agree": 3, "disagree": 0}, "mean_difference": 0.55, "mean_absolute_difference_as_percent_of_the_mean_size": 25.9, "mean_absolute_difference_in_changes_between_members_as_percent_of_their_mean_size": 81.4}}}, {"quantity": "the tetragonal phase's static permittivity normal to the film, with its fourfold axis at about 55° to the film's normal", "methods_and_checks": ["DFT, for one domain at 0 K, from structures that the learned potential PET-MAD proposed. Each functional has its own relaxations. Against measurements, the static permittivity of stress-free cells in r²SCAN+rVV10 had errors of −31 to +145% (8 values) in HfO2 and its alloys and −11 to +27% (6 values) in ZrO2 and its alloys."], "members": [{"member": "-2%", "note": "In every method the tetragonal cell has distorted with the cell's own period, and only 0% of the Hf and Zr that could have eight bonds keep them. That can halve its permittivity.", "r²SCAN+rVV10": 17.1, "r²SCAN": 16.8, "PBEsol": 17.9, "LDA": 17.8}, {"member": "0%", "note": "In r²SCAN+rVV10, r²SCAN and PBEsol the tetragonal cell has distorted with the cell's own period, and only 63 to 77% of the Hf and Zr that could have eight bonds keep them. That can halve its permittivity.", "r²SCAN+rVV10": 60.2, "r²SCAN": 49.8, "PBEsol": 73.9, "LDA": 65.0}, {"member": "2%", "note": "In every method the tetragonal cell has distorted with the cell's own period, and only 40 to 53% of the Hf and Zr that could have eight bonds keep them. That can halve its permittivity.", "r²SCAN+rVV10": 27.8, "r²SCAN": 28.6, "PBEsol": 27.1, "LDA": 26.5}], "agreement": {"margin": 0.5, "all methods": {"on_each_member's_sign": {"agree": 3, "disagree": 0}, "on_each_pair's_order": {"agree": 3, "disagree": 0}}, "r²SCAN against r²SCAN+rVV10": {"on_each_member's_sign": {"agree": 3, "disagree": 0}, "on_each_pair's_order": {"agree": 3, "disagree": 0}, "mean_difference": -3.3, "mean_absolute_difference_as_percent_of_the_mean_size": 10.9, "mean_absolute_difference_in_changes_between_members_as_percent_of_their_mean_size": 26.0}, "PBEsol against r²SCAN+rVV10": {"on_each_member's_sign": {"agree": 3, "disagree": 0}, "on_each_pair's_order": {"agree": 3, "disagree": 0}, "mean_difference": 4.6, "mean_absolute_difference_as_percent_of_the_mean_size": 14.5, "mean_absolute_difference_in_changes_between_members_as_percent_of_their_mean_size": 33.4}, "LDA against r²SCAN+rVV10": {"on_each_member's_sign": {"agree": 3, "disagree": 0}, "on_each_pair's_order": {"agree": 3, "disagree": 0}, "mean_difference": 1.4, "mean_absolute_difference_as_percent_of_the_mean_size": 6.5, "mean_absolute_difference_in_changes_between_members_as_percent_of_their_mean_size": 14.2}}}, {"quantity": "the monoclinic phase's static permittivity normal to the film, with its long axis (when stress-free) at about 55° to the film's normal, its twofold axis at about 55° to the film's normal and the normal within its acute angle", "methods_and_checks": ["DFT, for one domain at 0 K, from structures that the learned potential PET-MAD proposed. Each functional has its own relaxations. Against measurements, the static permittivity of stress-free cells in r²SCAN+rVV10 had errors of −31 to +145% (8 values) in HfO2 and its alloys and −11 to +27% (6 values) in ZrO2 and its alloys."], "members": [{"member": "-2%", "note": "In every method the monoclinic cell lies 30 to 33% of the way from the pure phase to the tetragonal phase, so its permittivity can be far from an undistorted one's.", "r²SCAN+rVV10": 19.0, "r²SCAN": 19.3, "PBEsol": 19.9, "LDA": 19.2}, {"member": "0%", "note": "In r²SCAN+rVV10 and LDA the monoclinic cell lies 25 to 27% of the way from the pure phase to the polar phase or the tetragonal phase, so its permittivity can be far from an undistorted one's.", "r²SCAN+rVV10": 19.9, "r²SCAN": 20.3, "PBEsol": 20.7, "LDA": 19.7}], "agreement": {"margin": 0.2, "all methods": {"on_each_member's_sign": {"agree": 2, "disagree": 0}, "on_each_pair's_order": {"agree": 1, "disagree": 0}}, "r²SCAN against r²SCAN+rVV10": {"on_each_member's_sign": {"agree": 2, "disagree": 0}, "on_each_pair's_order": {"agree": 1, "disagree": 0}, "mean_difference": 0.35, "mean_absolute_difference_as_percent_of_the_mean_size": 1.8, "mean_absolute_difference_in_changes_between_members_as_percent_of_their_mean_size": 11.1}, "PBEsol against r²SCAN+rVV10": {"on_each_member's_sign": {"agree": 2, "disagree": 0}, "on_each_pair's_order": {"agree": 1, "disagree": 0}, "mean_difference": 0.85, "mean_absolute_difference_as_percent_of_the_mean_size": 4.4, "mean_absolute_difference_in_changes_between_members_as_percent_of_their_mean_size": 11.1}, "LDA against r²SCAN+rVV10": {"on_each_member's_sign": {"agree": 2, "disagree": 0}, "on_each_pair's_order": {"agree": 1, "disagree": 0}, "mean_difference": 0.0, "mean_absolute_difference_as_percent_of_the_mean_size": 1.0, "mean_absolute_difference_in_changes_between_members_as_percent_of_their_mean_size": 44.4}}}]}